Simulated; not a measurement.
{"formula": "BaNb2O3(PO4)2", "space_group": "R-3c", "property": "band gap", "method": {"name": "HSE06, without phonons or spin–orbit coupling, but for the values that name the coupling", "program": "dft", "known_error": "In our tests on 35 oxides of early transition metals to which it gave over 4 eV, HSE06's gap was always wider than the measured one, mostly an edge of absorption, by 1.0 eV on average."}, "structure": {"cell": {"a": 5.09, "c": 59.066}, "sites": [["Ba", "6b", 0, 0, 0], ["Nb", "12c", 0, 0, 0.0656], ["P", "12c", 0, 0, 0.2009], ["O", "12c", 0, 0, 0.1754], ["O", "18e", 0.3858, 0, 0.25], ["O", "36f", 0.0138, 0.4339, 0.3765]], "relaxed_in": "r²SCAN", "starting_structure": "a calculated one from the Materials Cloud three-dimensional crystals database, as copied in the data set Massive Atomic Diversity"}, "values": {"band_gap_eV": 4.17, "gap_type": "direct", "valence_top_at": "Γ", "conduction_bottom_at": "Γ", "least_direct_gap_eV": 4.17, "band_gap_with_spin_orbit_eV": 4.14}, "measured": ["Measured on BaNb2P2O11 (R-3m): band gap 3.55 eV (powder, UV/Vis spectroscopy)."], "ground_state": {"method": "r²SCAN", "program": "dft", "energy_above_hull_meV_per_atom": 0, "band_gap_eV": 3.12, "magnetic_order": "none"}, "notes_on_the_results": {"notes": ["The gap with spin–orbit coupling is HSE06's, less the 0.03 eV that the coupling takes from the gap in r²SCAN on this structure."]}, "run_times": {"this_property": ["HSE06 single point (32 atoms, 16 k-points): 47 s on 16 vCPUs (AMD EPYC).", "r²SCAN+SOC single point with band energies (32 atoms, 25 k-points, with a search for the band edges): 8.0 min on 16 vCPUs (AMD EPYC).", "Together these used 2.4 vCPU-hours.", "Of these, the runs added for a study of the band edges with spin–orbit coupling used 2.1 vCPU-hours."]}}